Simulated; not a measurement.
{"formula": "NaNi2P3O10", "space_group": "P2_1/m", "property": "altermagnetism and spin splitting", "method": {"name": "r²SCAN+U (U = 2.4 eV on Ni)", "program": "dft", "known_error": "Its classing of a given order agreed with a second analysis for all 137 antiferromagnets in our tests, and r²SCAN overstated the largest splitting by 40% in the one metal that we set against photoemission (Yang et al., arXiv:2405.12575)."}, "notes": ["These values belong to the calculated collinear order, which may well not be the real one, and another order would have others.", "In the calculated order, spins are opposed in all of the Ni–Ni pairs at 3.01 Å and in none at 3.15 Å. The real crystal's pattern can be another.", "The remaining notes are on the crystal's structure and ground state.", "In our tests on oxides of divalent Mn or Ni, the gap in r²SCAN with a U was mostly too narrow, by up to 1.8 eV.", "r²SCAN+U can choose the wrong magnetic order, or give one to a crystal that really has none."], "caution": "Some of these results are doubtful; see the notes after them.", "values": {"is_altermagnet": true, "largest_spin_moment_within_a_sphere_μB": 1.75, "wave_type": "d", "mean_splitting_in_the_top_1_eV_of_filled_states_eV": 0.015, "mean_splitting_in_the_bottom_1_eV_of_empty_states_eV": 0.002, "largest_splitting_in_those_filled_states_eV": 0.099, "is_clearly_below_other_sorts_of_order": false, "best_other_order_less_best_altermagnet_meV_per_magnetic_atom": 0.0}, "structure": {"cell": {"a": 4.668, "b": 8.422, "c": 8.958, "beta": 97.99}, "sites": [["Na", "2a", 0, 0, 0], ["Ni", "4f", 0.0456, 0.0713, 0.3428], ["P", "2e", 0.3355, 0.25, 0.8143], ["P", "2e", 0.4817, 0.25, 0.1535], ["P", "2e", 0.6065, 0.25, 0.5375], ["O", "2e", 0.2967, 0.25, 0.4566], ["O", "2e", 0.5344, 0.25, 0.9755], ["O", "2e", 0.5889, 0.25, 0.7147], ["O", "2e", 0.7961, 0.25, 0.2306], ["O", "4f", 0.166, 0.0992, 0.7961], ["O", "4f", 0.2302, 0.5983, 0.49], ["O", "4f", 0.3206, 0.0991, 0.1788]], "relaxed_in": "r²SCAN+U (U = 2.4 eV on Ni)", "starting_structure": "a calculated one from the Materials Project"}, "ground_state": {"method": "r²SCAN+U", "program": "dft", "energy_above_hull_meV_per_atom": 2, "magnetic_order": "antiferromagnetic"}, "notes_on_the_results": {"notes": ["It is an altermagnet, of d-wave type. No translation or inversion takes one spin's atoms to the other's, but a twofold screw rotation does. So the two spins' bands are split, with a sign that changes across two surfaces through Γ. Of the orders that were searched, the best that isn't an altermagnet lies within 0.5 meV per Ni of it, which is too close to rank. That compares the best order of each sort on the structure and k-points of the search's rougher runs, and so leaves out what each gains by relaxing. The two oppose about the same shares of the near pairs of spins, so a list of orders by those shares may show them as one. An order that alternates from cell to cell is no altermagnet. For each of the 7 distinct ways to double the cell, the one that is most like this order was also run, with no atom moved from this order's own relaxed structure. The lowest of those, which alternates across the (001) planes, lies within 0.5 meV per Ni of it, which is too close to rank. The energy that is given for the best other order counts the lowest of the doubled cells too.", "The splittings leave out spin–orbit coupling, and are between each band and the same band of the other spin at its k-point. A mean splitting is over a mesh of 251 k-points that is skewed to keep off the planes where symmetry allows no splitting. The largest splitting found in the top 1 eV of the filled states is 0.099 eV, between −0.76 and −0.67 eV from the valence top, at a point near k = (0.06, 0.21, 0.01). Bands are paired in order of energy, which understates a splitting where they cross. Here k is in the reciprocal axes of the conventional cell."]}, "run_times": {"this_property": ["r²SCAN+U single point with band energies (32 atoms, 108 k-points, bands at 125 k-points, spin-polarised): 84 s on 16 vCPUs (Intel Xeon).", "r²SCAN+U single point, 8 runs (spin-polarised): from 14 s to 69 s (both of those: 64 atoms, 32 k-points) on 16 vCPUs, summing to 5.4 min.", "Together these used 1.8 vCPU-hours."]}}